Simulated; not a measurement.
{"series": "Core levels after adsorption of compounds of B on hydroxylated α-Al₂O₃(0001), with 15.3 bridging OH per nm²", "what_changes": "the ligands", "about": "These values are gathered from the members' own records, and the series may have further members that aren't given here. A pair of members is compared in the methods that have both. The methods disagree on it if two put it in opposite orders, each by more than any stated margin, and it's otherwise too close to tell if one is within that margin. Signs are counted likewise. A percentage is null where the mean size is within the margin. Agreement between methods doesn't show that they're right.", "quantities": [{"quantity": "B 1s binding energy from the clean face's vacuum level, in eV", "methods_and_checks": ["Plane-wave PAW DFT in VASP 6.6.1, as the difference of total energies with and without a core hole, corrected on a surface for the hole's periodic images. Each functional takes the same structure, which r²SCAN+rVV10 in our DFT code relaxed, mostly from a learned potential's proposal. Each element's binding energies are tied to one measured line, so the functionals' agreement on their size shows little, and it's their changes between members that test them. The runs have a frozen core, and on our test molecules r²SCAN's 2p shifts of Al, Si, P and S were on average 6 to 7% larger than all-electron PySCF's, by up to 0.6 eV, and some metals' were off by as large a share or more. A small shift whose initial- and final-state parts nearly cancel can be off by a larger one. A member with unlike atoms of an element gives the sort that its note names. Unless the quantity names an element, that atom can be of another element from one member to the next, as the one that binds comes first. Outside metals each face has its own zero, its vacuum level, so a change of binding energy between faces includes that of their potentials, and spectra wouldn't show it as it stands. Members can differ in their site and coverage, and their own records have the known errors."], "members": [{"member": "BH3", "note": "1s of B in BH3, bonded to 3 H, and to O of the surface; its sort is unchecked against measurements", "r²SCAN": 193.26, "HSE06": 193.08, "PBEsol": 193.46}, {"member": "BF3", "note": "1s of B in BF3, bonded to 3 F, and to O of the surface; its sort is unchecked against measurements", "r²SCAN": 198.78, "HSE06": 198.64, "PBEsol": 198.68}, {"member": "BCl3", "note": "1s of B in BCl3, bonded to 3 Cl, and to O of the surface; its sort is unchecked against measurements", "r²SCAN": 197.41, "HSE06": 197.31, "PBEsol": 197.43}, {"member": "BBr3", "note": "1s of B in BBr3, bonded to 3 Br, and to O of the surface; its sort is unchecked against measurements", "r²SCAN": 196.95, "HSE06": 196.86, "PBEsol": 197.01}, {"member": "BMe3", "note": "1s of B in BMe3, bonded to 3 C, and to O of the surface; its sort is unchecked against measurements", "r²SCAN": 193.49, "HSE06": 193.34, "PBEsol": 193.71}], "agreement": {"margin": 0.1, "all methods": {"on_each_member's_sign": {"agree": 5, "disagree": 0}, "on_each_pair's_order": {"agree": 10, "disagree": 0}}, "HSE06 against r²SCAN": {"on_each_member's_sign": {"agree": 5, "disagree": 0}, "on_each_pair's_order": {"agree": 10, "disagree": 0}, "mean_difference": -0.132, "mean_absolute_difference_as_percent_of_the_mean_size": 0.1, "mean_absolute_difference_in_changes_between_members_as_percent_of_their_mean_size": 1.5}, "PBEsol against r²SCAN": {"on_each_member's_sign": {"agree": 5, "disagree": 0}, "on_each_pair's_order": {"agree": 10, "disagree": 0}, "mean_difference": 0.08, "mean_absolute_difference_as_percent_of_the_mean_size": 0.1, "mean_absolute_difference_in_changes_between_members_as_percent_of_their_mean_size": 5.5}}}, {"quantity": "shift of the named atom's line from the free molecule's, in eV", "methods_and_checks": ["Plane-wave PAW DFT in VASP 6.6.1, as the difference of total energies with and without a core hole, corrected on a surface for the hole's periodic images. Each functional takes the same structure, which r²SCAN+rVV10 in our DFT code relaxed, mostly from a learned potential's proposal. Each element's binding energies are tied to one measured line, so the functionals' agreement on their size shows little, and it's their changes between members that test them. The runs have a frozen core, and on our test molecules r²SCAN's 2p shifts of Al, Si, P and S were on average 6 to 7% larger than all-electron PySCF's, by up to 0.6 eV, and some metals' were off by as large a share or more. A small shift whose initial- and final-state parts nearly cancel can be off by a larger one. A member with unlike atoms of an element gives the sort that its note names. Unless the quantity names an element, that atom can be of another element from one member to the next, as the one that binds comes first. Outside metals each face has its own zero, its vacuum level, so a change of binding energy between faces includes that of their potentials, and spectra wouldn't show it as it stands. Members can differ in their site and coverage, and their own records have the known errors."], "members": [{"member": "BH3", "note": "1s of B in BH3, bonded to 3 H, and to O of the surface; counted from free BH3's B bonded to 3 H; its sort is unchecked against measurements", "r²SCAN": -4.57, "HSE06": -4.6, "PBEsol": -4.73}, {"member": "BF3", "note": "1s of B in BF3, bonded to 3 F, and to O of the surface; counted from free BF3's B bonded to 3 F; its sort is unchecked against measurements", "r²SCAN": -4.13, "HSE06": -4.21, "PBEsol": -4.07}, {"member": "BCl3", "note": "1s of B in BCl3, bonded to 3 Cl, and to O of the surface; counted from free BCl3's B bonded to 3 Cl; its sort is unchecked against measurements", "r²SCAN": -2.57, "HSE06": -2.67, "PBEsol": -2.54}, {"member": "BBr3", "note": "1s of B in BBr3, bonded to 3 Br, and to O of the surface; counted from free BBr3's B bonded to 3 Br; its sort is unchecked against measurements", "r²SCAN": -2.33, "HSE06": -2.44, "PBEsol": -2.32}, {"member": "BMe3", "note": "1s of B in BMe3, bonded to 3 C, and to O of the surface; counted from free BMe3's B bonded to 3 C; its sort is unchecked against measurements", "r²SCAN": -2.43, "HSE06": -2.51, "PBEsol": -2.45}], "agreement": {"margin": 0.1, "all methods": {"on_each_member's_sign": {"agree": 5, "disagree": 0}, "on_each_pair's_order": {"agree": 8, "disagree": 0, "too_close_to_tell": 2}}, "HSE06 against r²SCAN": {"on_each_member's_sign": {"agree": 5, "disagree": 0}, "on_each_pair's_order": {"agree": 9, "disagree": 0, "too_close_to_tell": 1}, "mean_difference": -0.08, "mean_absolute_difference_as_percent_of_the_mean_size": 2.5, "mean_absolute_difference_in_changes_between_members_as_percent_of_their_mean_size": 2.9}, "PBEsol against r²SCAN": {"on_each_member's_sign": {"agree": 5, "disagree": 0}, "on_each_pair's_order": {"agree": 8, "disagree": 0, "too_close_to_tell": 2}, "mean_difference": -0.016, "mean_absolute_difference_as_percent_of_the_mean_size": 1.7, "mean_absolute_difference_in_changes_between_members_as_percent_of_their_mean_size": 7.9}}}, {"quantity": "shift from the substrate's own line, of a surface atom that the species has changed, in eV", "methods_and_checks": ["Plane-wave PAW DFT in VASP 6.6.1, as the difference of total energies with and without a core hole, corrected on a surface for the hole's periodic images. Each functional takes the same structure, which r²SCAN+rVV10 in our DFT code relaxed, mostly from a learned potential's proposal. Each element's binding energies are tied to one measured line, so the functionals' agreement on their size shows little, and it's their changes between members that test them. The runs have a frozen core, and on our test molecules r²SCAN's 2p shifts of Al, Si, P and S were on average 6 to 7% larger than all-electron PySCF's, by up to 0.6 eV, and some metals' were off by as large a share or more. A small shift whose initial- and final-state parts nearly cancel can be off by a larger one. A member with unlike atoms of an element gives the sort that its note names. Unless the quantity names an element, that atom can be of another element from one member to the next, as the one that binds comes first. Outside metals each face has its own zero, its vacuum level, so a change of binding energy between faces includes that of their potentials, and spectra wouldn't show it as it stands. Members can differ in their site and coverage, and their own records have the known errors."], "members": [{"member": "BH3", "note": "1s of surface O bonded to H and 2 Al, and to B of the species; its sort is unchecked against measurements", "r²SCAN": 2.66, "HSE06": 2.68, "PBEsol": 2.57}, {"member": "BF3", "note": "1s of surface O bonded to H and 2 Al, and to B of the species; its sort is unchecked against measurements", "r²SCAN": 2.99, "HSE06": 3.03, "PBEsol": 2.83}, {"member": "BCl3", "note": "1s of surface O bonded to H and Al, and to B of the species; its sort is unchecked against measurements", "r²SCAN": 2.76, "HSE06": 2.78, "PBEsol": 2.61}, {"member": "BBr3", "note": "1s of surface O bonded to H and Al, and to B of the species; its sort is unchecked against measurements", "r²SCAN": 2.66, "HSE06": 2.67, "PBEsol": 2.51}, {"member": "BMe3", "note": "1s of surface O bonded to H and Al, and to B of the species; its sort is unchecked against measurements", "r²SCAN": 1.86, "HSE06": 1.88, "PBEsol": 1.78}], "agreement": {"margin": 0.1, "all methods": {"on_each_member's_sign": {"agree": 5, "disagree": 0}, "on_each_pair's_order": {"agree": 7, "disagree": 0, "too_close_to_tell": 3}}, "HSE06 against r²SCAN": {"on_each_member's_sign": {"agree": 5, "disagree": 0}, "on_each_pair's_order": {"agree": 7, "disagree": 0, "too_close_to_tell": 3}, "mean_difference": 0.022, "mean_absolute_difference_as_percent_of_the_mean_size": 0.9, "mean_absolute_difference_in_changes_between_members_as_percent_of_their_mean_size": 2.5}, "PBEsol against r²SCAN": {"on_each_member's_sign": {"agree": 5, "disagree": 0}, "on_each_pair's_order": {"agree": 7, "disagree": 0, "too_close_to_tell": 3}, "mean_difference": -0.126, "mean_absolute_difference_as_percent_of_the_mean_size": 4.9, "mean_absolute_difference_in_changes_between_members_as_percent_of_their_mean_size": 9.3}}}]}